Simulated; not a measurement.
{"formula": "Ho3Co4Ge13", "space_group": "Pm-3n", "property": "Bader charges", "method": {"name": "r²SCAN, with Bader's analysis of the density", "program": "our DFT code", "known_error": "In our tests on ten compounds of lanthanides with 4f in the core, our DFT code's charge on the lanthanide was 0.03 to 0.08 e higher than VASP's, and no other element's differed by more."}, "notes": ["Sites are numbered by element in the order of the structure's list, and are given only where an element's atoms differ by 0.05 e or more.", "A Bader charge is not an oxidation state: in a salt it's usually smaller, and in an alloy it also counts how the atoms share the space.", "Our own script averages the atoms' charges, and gives any maximum of the density on a bond between two like atoms of a non-metal or metalloid to those atoms.", "Electrons between the atoms, as in an electride, count as an atom's unless the density has a maximum there.", "The remaining notes are on the crystal's structure and ground state.", "Ho is calculated as trivalent, with its 4f electrons held in the core, so their moment and levels are left out. Its PAW file is pslibrary's, regenerated with an added f projector that was set by agreement with VASP.", "r²SCAN puts the magnetic metals Cr, Fe and Co too low in energy beside many of their compounds, so one that has been made can seem unstable, most of all where that element is among its competing phases."], "structure": {"cell": {"a": 8.699}, "sites": [["Ho", "6c", 0.25, 0, 0.5], ["Co", "8e", 0.25, 0.25, 0.25], ["Ge", "2a", 0, 0, 0], ["Ge", "24k", 0, 0.1532, 0.3037]], "relaxed_in": "r²SCAN", "starting_structure": "a calculated one from the Materials Project"}, "values": {"mean_charges_e": {"Ho": 1.59, "Co": -0.43, "Ge": -0.24}, "charges_of_unlike_sites_e": {"Ge1": -0.19, "Ge2": -0.24}, "mean_basin_volumes_Å3": {"Ho": 15.1, "Co": 12.8, "Ge": 17.9}}, "ground_state": {"method": "r²SCAN", "program": "our DFT code", "energy_above_hull_meV_per_atom": 68, "magnetic_order_without_4f_moments": "none"}, "run_times": {"this_property": ["Our DFT code, r²SCAN single point with Bader charges (40 atoms, 128 k-points): 34 s on 16 vCPUs (AMD EPYC)."]}}